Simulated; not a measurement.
{"formula": "YCuIn", "space_group": "P-62m", "property": "vacancy", "of": {"defect": "In vacancy", "ends_as": "Cu on In's site beside a vacancy of Cu", "charge": 0}, "method": {"name": "r²SCAN supercell, relaxed in a fixed cell", "program": "dft", "known_error": "In 25 pure metals the vacancy's energy was 0.3 eV from the measured one on average and up to 1.1 eV off; no alloy or metallic compound was checked, and of magnetic compounds only two oxides, whose O vacancies were 0.3 and 0.9 eV too high."}, "notes": ["It is in a supercell of 54 atoms that repeats every 10.8 Å.", "In the compound the chemical potential of In is at most its element's, and wherever it is lower, the vacancy costs less by as much."], "values": {"formation_energy_with_its_atom_put_in_its_element_eV": 1.86, "the_same_with_no_atom_moved_eV": 2.57, "element_as": "tetragonal In (space group I4/mmm)", "change_of_net_moment_muB": 0.0}, "structure": {"cell": {"a": 7.488, "c": 3.878}, "sites": [["Y", "3f", 0.4096, 0, 0], ["Cu", "1a", 0, 0, 0], ["Cu", "2d", "1/3", "2/3", 0.5], ["In", "3g", 0.7449, 0, 0.5]], "relaxed_in": "r²SCAN", "starting_structure": "a calculated one from the Materials Project"}, "ground_state": {"method": "r²SCAN", "program": "dft", "energy_above_hull_meV_per_atom": 0, "magnetic_order": "none"}, "notes_on_the_results": {"notes": ["Relaxing moves the nearest atoms: 4 Cu by 0.03 to 2.52 Å inwards; 2 Y by 0.09 Å inwards. One Cu atom moves into the empty site and leaves its own, so the defect is an antisite beside a vacancy of Cu. The distances that shorten by 0.4 Å or more, to under 3.6 Å, are 1 Cu–Y from 5.88 to 2.89 Å, 1 Cu–Y from 4.42 to 3.04 Å, 2 Cu–Y from 4.94 to 3.17 Å, 1 Cu–Cu from 3.88 to 2.63 Å and 2 Cu–Cu from 4.74 to 2.71 Å.", "A learned potential (PET-OMat) gave DFT its first guess. It also pushed the atoms around this vacancy to look for other minima, and the lowest that it reached in that way led DFT to the form that counts. Such a search can miss a still lower one. Also relaxed: the same site from its first guess, 0.56 eV higher (its largest move is Cu's 0.11 Å). That comparison is only on the relaxation's coarser k-points."]}, "run_times": {"this_property": ["The learned potential PET-OMat, relaxations of a supercell with a vacancy (53 atoms, 1 defect position): 51 s on 16 vCPUs (AMD EPYC).", "r²SCAN relaxation in a fixed cell, 3 runs (3×3×3 k-mesh, 4 steps): from 62 s to 82 s (both of those: 53 atoms) on 16 vCPUs (AMD EPYC), summing to 3.6 min.", "r²SCAN single point, 7 runs: from 39 s (53 atoms, 3×3×3 k-mesh) to 3.7 min (53 atoms, 3×3×3 k-mesh, spin-polarised) on 16 vCPUs (AMD EPYC), summing to 18 min.", "r²SCAN single point (9 atoms, 162 k-points): 20 s on 4 vCPUs (AMD EPYC).", "Together these used 6.0 vCPU-hours.", "Its runs, timed or not, include those on the perfect crystal, but not any shared ones behind its element's energy."]}}